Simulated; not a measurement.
{"formula": "CaCuN", "space_group": "P4_2/mmc", "property": "doping limits", "method": {"name": "r²SCAN supercells of the charged native defects, at one k-point, corrected for their size, and set against HSE06's band edges", "program": "VASP 6.6.1, with our DFT code for the band edges and the permittivity, and pydefect 0.10.1 for the correction", "known_error": "Where two crystals' limits differed by 0.75 eV or more, the one with the lower value had reached the higher measured carrier density in 26 of 26 p-type pairs, mostly against three oxides, and 36 of 47 n-type ones, and in wide gaps the limits can be too hopeful by 0.7 eV or more."}, "notes": ["A limit is the Fermi level at which the first of these native defects costs nothing, and says nothing of whether a dopant dissolves or is shallow."], "caution": "The crystal's structure or ground state is in some doubt; see the notes after the results.", "values": {"host_band_gap_eV": 1.38, "p_type_limit_above_valence_band_eV": -0.69, "n_type_limit_below_conduction_band_eV": -0.8, "growth_for_these_limits": "the best for each doping"}, "structure": {"cell": {"a": 3.667, "c": 6.755}, "sites": [["Ca", "2e", 0, 0, 0.25], ["Cu", "2b", 0.5, 0.5, 0], ["N", "2c", 0, 0.5, 0]], "relaxed_in": "r²SCAN", "starting_structure": "a calculated one from the Alexandria database"}, "ground_state": {"method": "r²SCAN", "program": "our DFT code", "energy_above_hull_meV_per_atom": 0, "magnetic_order": "none"}, "notes_on_the_results": {"notes": ["The limits are from vacancies of Ca, Cu and N; interstitial Ca, Cu and N; the antisites N on Ca, N on Cu, Ca on N, Ca on Cu, Cu on N and Cu on Ca. Net charges are in brackets, with any spin. With its electrons paired, each is taken at its usual charges, or, if it has none, at growing charges of both signs, up to one that is too great for it, and beyond 4 only as far as its ions' full charges lead. Unpaired electrons are tried where one of those states has a level for them. A listed state needn't be the defect's stable one anywhere in the gap, and at a high charge may include carriers that the host traps beside it. The supercell has 48 atoms, and its images lie 10.0 Å apart. There, at one mean-value k-point, away from Γ, VASP relaxed 86 defect structures with PBEsol, and then, with r²SCAN, each defect's best at each charge that it held. A relaxation stops, often at its first step in the second functional, once it is predicted to gain under 4 meV more in the first or 8 meV in the second, and that gain is counted. One that runs out of steps may have up to 50 meV left. The size correction (after Kumagai and Oba) uses a static permittivity of 12.2 to 17.6 by axis, from our DFT code's perturbation theory with r²SCAN. That functional gives this crystal a direct gap of only 0.51 eV, so the permittivity is a rough one, from a coarse k-mesh that avoids the points of high symmetry.", "Aligned by the mean electrostatic potential, HSE06's valence-band top lies 0.73 eV below r²SCAN's, and its conduction-band bottom 0.15 eV above r²SCAN's, whose gap is 0.50 eV with the supercell's settings. The chemical potentials are bounded by the crystal's competing phases, calculated in our DFT code with r²SCAN at 0 K, and by N₂ at 1000 K and 1 bar, with free energies from CODATA and the NIST-JANAF tables. Any lower form of its own formula is ignored.", "p-type limit: −0.69 eV, counted from the valence-band top into the gap, and so inside the band. Only with the Fermi level there would the N vacancy (+) cost nothing. This is in the growth that favours p-type doping most, with chemical potentials, counted from the elements at 0 K, of −0.94 eV for Ca, 0.00 eV for Cu and −1.03 eV for N, in equilibrium with elemental Cu and N₂ gas at 1000 K and 1 bar.", "In that growth, with the Fermi level at the valence-band top, the formation energies, in the order in which the donors would pin it, are 0.69 eV for the N vacancy (+), 0.70 eV for Ca on Cu (+), 1.82 eV for interstitial Ca (2+), 1.95 eV for Cu on N (2+), 3.39 eV for Ca on N (3+), 4.10 eV for Ca on N (2+, spin 1/2), 2.28 eV for interstitial Cu (+), 5.12 eV for N on Cu (2+), 2.66 eV for Cu on N (+, spin 1/2), 3.30 eV for N on Cu (+, spin 1/2), 3.96 eV for interstitial N (+), 7.98 eV for N on Ca (2+, spin 1/2), 5.08 eV for Ca on N (+) and 6.92 eV for N on Ca (+, spin 1). Where a defect costs more at a greater charge, by these energies it never takes that charge with the Fermi level in the gap. Around the N vacancy (+), its 2 nearest Cu (at first 1.83 Å away) move about 0.1 Å inwards.", "n-type limit: −0.80 eV, counted from the conduction-band bottom into the gap, and so inside the band. Only with the Fermi level there would the Cu vacancy (−) cost nothing. This is in the growth that favours n-type doping most, with chemical potentials, counted from the elements at 0 K, of −0.82 eV for Ca, 0.00 eV for Cu and −1.16 eV for N, in equilibrium with elemental Cu and solid Ca₃N₂ from the Materials Project.", "In that growth, with the Fermi level at the conduction-band bottom, the formation energies, in the order in which the acceptors would pin it, are 0.80 eV for the Cu vacancy (−), 3.85 eV for interstitial N (3−), 2.86 eV for the Ca vacancy (2−), 3.11 eV for interstitial N (2−, spin 1/2), 7.29 eV for N on Ca (4−, spin 1/2), 3.79 eV for N on Cu (2−), 10.01 eV for N on Ca (5−), 6.32 eV for N on Ca (3−), 4.56 eV for Cu on N (2−), 2.29 eV for the N vacancy (−), 2.52 eV for Cu on Ca (−), 2.88 eV for interstitial N (−), 6.50 eV for N on Ca (2−, spin 1/2), 3.45 eV for N on Cu (−, spin 1/2), 3.76 eV for Cu on N (−, spin 1/2), 4.09 eV for the Ca vacancy (−, spin 1/2) and 6.41 eV for N on Ca (−, spin 1). Where a defect costs more at a greater charge, by these energies it never takes that charge with the Fermi level in the gap. Around the Cu vacancy (−), its 2 nearest N (at first 1.83 Å away) move about 0.05 Å outwards.", "The N vacancy (3+), the N vacancy (2+), interstitial N (3+), interstitial N (2+), N on Ca (3+), N on Cu (4+), N on Cu (3+), Ca on N (5+), Ca on N (4+), Cu on N (4+) and Cu on N (3+) are left out, since each doesn't hold that charge here, and takes electrons from the valence band or from distant atoms. The N vacancy (3−), the N vacancy (2−), N on Cu (4−), N on Cu (3−), Ca on N (−), Cu on N (4−) and Cu on N (3−) are left out, since each doesn't hold that charge here, and gives electrons to the conduction band or to distant atoms. Whether a defect holds a charge was tested only in PBEsol or r²SCAN, so a state that is left out might be held with the Fermi level between r²SCAN's band edge and HSE06's. Both limits lie beyond r²SCAN's own band edges, so such a state could pin the Fermi level sooner. A hole or an electron in a wide orbital that is made of a band's own states is taken to move with that band's edge from r²SCAN to HSE06. The formation energies above include that change, which is 1.46 eV for interstitial N (+), 0.73 eV for N on Ca (+, spin 1), 2.18 eV for N on Ca (2+, spin 1/2), 2.91 eV for N on Cu (2+), 0.73 eV for N on Cu (+, spin 1/2), 0.31 eV for the N vacancy (−), 0.73 eV for the Ca vacancy (−, spin 1/2), 0.31 eV for Cu on N (2−) and 0.15 eV for Cu on N (−, spin 1/2). Far inside a band, a charge state that wasn't calculated can form first. So may one that the defect doesn't hold at the band's edge. Such a limit can therefore be too hopeful, by up to about 1 eV.", "The remaining notes are on the crystal's structure and ground state.", "In r²SCAN, a gap as narrow as this crystal's is often half the real one, or less."]}, "run_times": {"this_property": ["Our DFT code, r²SCAN single point (6 atoms, 100 k-points): 5 s on 4 vCPUs (Intel Xeon).", "Our DFT code, HSE06 single point with band energies (6 atoms, 216 k-points, bands at 2 k-points): 54 s on 16 vCPUs (Intel Xeon).", "Our DFT code, r²SCAN single point with band energies (6 atoms, 216 k-points, bands at 4 k-points): 5 s on 4 vCPUs (Intel Xeon).", "Our DFT code, r²SCAN DFPT permittivity and Born charges with their ground state (6 atoms, 108 k-points): 2.1 min on 4 vCPUs (Intel Xeon).", "Our DFT code, r²SCAN DFPT Γ-point phonons with their ground state (6 atoms, 108 k-points): 4.4 min on 4 vCPUs (Intel Xeon).", "pydefect, finite-size charge corrections, 121 runs: 1 to 3 s each on 4 vCPUs, summing to 4.2 min.", "Its runs, timed or not, include those on the perfect crystal, and any on an element, but not those behind its hull of competing phases."]}}